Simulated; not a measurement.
{"film": "amorphous In–Zn oxide (In:Zn = 1:5)", "defect": "an oxygen vacancy", "method": "Plane-wave PAW DFT in VASP 6.6.1, with the potentials In_d, Ga_d_GW, Zn, O and H, at 450 eV, in a periodic amorphous cell of about 72 metal atoms, made self-consistent at the one k-point (¼, ¼, ¼). Each run begins with a rough one in PBEsol, which in a charged cell gives a BRMIX warning, as it starts from neutral atoms. Every run is a single point at a structure that r²SCAN relaxed in our DFT code, in a cell that a learned potential had quenched. A defect's structure is a minimum from a search about one site. It needn't be the lowest there, nor its charge the stable one. The cell has one defect for about 100 O, and a uniform background cancels any charge. Its O are matched to the perfect film's by the least movement, which also names any vacant site, and a distance from the defect is from the nearest of that site and its H. The O K edge is the absorption of X-rays by one O's 1s electron, in the dipole approximation, as the mean of three polarisations. The cell is made self-consistent, without spin, with a whole 1s electron or half of one taken from that O and from the cell, in the meta-GGA r²SCAN or LAK. With that density held, the empty levels are found at four special k-points. A line's energy is its level, plus the cost in total energy of the whole hole in the same functional, plus one constant for each method, which puts crystalline ZnO's highest peak at 537.6 eV, the median of seven published spectra, which span 1.1 eV. Lines are Gaussians, 1 eV wide at half height, and there are no vibrations or excitations of a second electron. Everything is for 528 to 548 eV. The edge is where the cross-section first reaches 0.25 Mb, the mean energy is weighted by it, and a peak is a maximum that stands out by 3% of the highest. An initial-state shift is the depth of r²SCAN's 1s level with no hole, less the mean in the perfect cell. For that, the levels of the half of the atoms that lie furthest from the defect are aligned with the perfect cell's. The O is the hydroxyl's, or at a vacancy the one within 4 Å whose level the vacancy changes most, up or down. It's compared with the O at the same site of the perfect film. A film's spectrum would be the mean over all its O. The initial-state shifts aren't corrected for the charged defect's periodic images or background. In, Ga and Zn count as bonded to O within 2.65, 2.35 and 2.5 Å, and to H within 2.45, 2.2 and 2.25, and H to O within 1.3.", "film's_making": "The film is modelled by 6 cubic, periodic and stoichiometric cells of 150 atoms, with no surface and no hydrogen of their own. A learned potential cooled each from a melt, at 30 K/ps from 1,900 to 700 K, at no pressure. Most compositions were cooled more slowly, but those like this one then tend to crystallise. 2 more of this film's cells were dropped for beginning to crystallise. r²SCAN relaxed the cells to zero pressure, though a cube keeps a shear stress of about 1 GPa, and aged them: it put a vacancy (neutral, and +2) or a proton at each O, or a hydride beside each metal atom, relaxed, undid that and relaxed again, and kept any form that was over 0.04 eV lower with no O–O or metal–metal bond. A wider search can still find lower ones. A sputtered or ALD film isn't made so, and its structure may differ.", "known_errors": "At three sites in r²SCAN with a whole hole, a 3×3×3 mesh in place of the four k-points changed the cross-section by 1% on average, and moved the edge and peaks by at most 0.1 eV, though a faint peak can come or go. No larger cell was tried, and no second code has repeated a spectrum.", "lab_check": "Six measured peaks of crystalline β-Ga₂O₃, In₂O₃ and Mg(OH)₂ were compared with our nearest ones. On the scale that we had fixed beforehand, from the highest peaks of ZnO and MgO, r²SCAN's with a whole hole were 1.0 eV off on average, or 30% of the peaks' spacing, which misses our bar of 15%. That matched different peaks of MgO, so after seeing the spectra we set the scale here on ZnO alone. On it the miss is 0.5 eV (15%) with a whole hole in either functional, which is no fresh test. Half a hole does as well on the oxides, but gives no separate first peak in the hydroxide. The heights weren't checked, and we found no measured spectrum of a film like these or of a defect.", "series": "O K edges: oxygen vacancies in amorphous In–Zn oxide (In:Zn = 1:5)", "cell": {"name": "cell 6, site 103", "atoms_with_no_defect": "In12 Zn60 O78", "side_Å": 12.22, "film's_density_g/cm³": 5.92}, "charge": "+2", "metals_about_the_vacant_site_in_the_perfect_film": "InZn2", "atoms_within_4_Å_of_the_defect_or_described_below,_by_their_numbers_in_this_cell,_xyz_in_Å": "the vacant site: 0.00 0.00 0.00; In 11: 2.02 0.17 -0.34; Zn 62: -0.44 2.27 -0.26; O 139: 0.94 1.64 -1.38; Zn 23: -1.58 -1.74 -0.11; O 107: 1.64 -1.14 1.33; O 113: -0.87 1.85 1.47; O 100: -2.50 -0.11 -0.32; O 120: 1.80 -0.90 -2.31; Zn 61: -2.22 0.72 -2.07; Zn 17: 0.31 -2.32 2.07; O 83: -1.06 -2.35 -1.77; Zn 37: -2.63 1.21 1.20; O 125: -1.62 -2.31 1.69; Zn 12: 0.85 -2.60 -1.86; O 114: 2.61 1.94 0.66; Zn 68: 1.02 0.80 -3.11; O 102: -0.85 0.45 -3.44; O 127: -2.00 2.59 -1.46; Zn 48: 2.10 -0.41 3.13; Zn 66: -1.75 -1.11 3.37", "O": "atom 127", "is": "the most changed O within 4 Å", "neighbours_(and_how_many_O_each_metal_has)": "Zn at 1.97 Å (4 O), Zn at 1.98 Å (4 O), Zn at 1.99 Å (4 O), In at 2.10 Å (5 O)", "from_the_defect_Å": 3.58, "in_the_perfect_film": "Zn at 1.97 Å (4 O), Zn at 1.98 Å (4 O), Zn at 2.09 Å (4 O), In at 2.10 Å (6 O)", "moved_from_there_Å": 0.11, "initial-state_shift_in_r²SCAN_eV": 0.04, "of_which_the_change_from_the_perfect_film_eV": 0.61, "absorption_in_the_perfect_film": {"cross-section_in_Mb_at_every_0.5_eV_from_528_eV": {"r²SCAN, whole hole": "0.00 0.00 0.00 0.00 0.01 0.03 0.06 0.12 0.21 0.40 0.69 0.88 0.88 0.80 0.71 0.61 0.63 0.79 0.94 1.06 1.10 0.98 0.84 0.75 0.65 0.52 0.40 0.31 0.28 0.28 0.32 0.35 0.33 0.31 0.32 0.35 0.37 0.39 0.44 0.44 0.39", "r²SCAN, half a hole": "0.00 0.00 0.00 0.01 0.03 0.06 0.10 0.16 0.26 0.45 0.68 0.83 0.84 0.78 0.68 0.62 0.73 0.92 1.01 1.13 1.26 1.25 1.15 1.01 0.85 0.70 0.54 0.42 0.37 0.41 0.43 0.42 0.38 0.37 0.39 0.41 0.43 0.50 0.52 0.47 0.44", "LAK, whole hole": "0.00 0.00 0.00 0.00 0.01 0.03 0.07 0.12 0.22 0.41 0.67 0.85 0.84 0.77 0.68 0.59 0.63 0.79 0.92 1.02 1.06 0.95 0.80 0.72 0.63 0.51 0.39 0.30 0.27 0.27 0.31 0.34 0.32 0.30 0.31 0.33 0.36 0.38 0.43 0.44 0.39"}, "peaks_in_eV_(and_Mb)": {"r²SCAN, whole hole": "533.7 (0.90), 537.9 (1.10), 543.5 (0.35), 547.2 (0.45)", "r²SCAN, half a hole": "533.7 (0.85), 538.2 (1.27), 543.1 (0.43), 546.8 (0.52)", "LAK, whole hole": "533.7 (0.86), 537.9 (1.06), 543.5 (0.34), 547.2 (0.45)"}, "edge_eV": {"r²SCAN, whole hole": 532.13, "r²SCAN, half a hole": 531.96, "LAK, whole hole": 532.12}, "mean_energy_eV": {"r²SCAN, whole hole": 538.67, "r²SCAN, half a hole": 538.89, "LAK, whole hole": 538.65}}, "absorption_with_the_defect": {"cross-section_in_Mb_at_every_0.5_eV_from_528_eV": {"r²SCAN, whole hole": "0.00 0.00 0.00 0.00 0.00 0.03 0.08 0.16 0.27 0.43 0.62 0.74 0.78 0.75 0.68 0.61 0.54 0.64 0.95 1.21 1.25 1.08 0.86 0.71 0.63 0.52 0.45 0.40 0.36 0.33 0.32 0.34 0.35 0.35 0.34 0.32 0.33 0.34 0.35 0.37 0.38", "r²SCAN, half a hole": "0.00 0.00 0.00 0.01 0.02 0.07 0.13 0.20 0.31 0.48 0.65 0.77 0.81 0.74 0.63 0.50 0.49 0.72 1.07 1.30 1.36 1.32 1.17 1.00 0.83 0.71 0.63 0.54 0.48 0.43 0.43 0.44 0.44 0.42 0.39 0.39 0.41 0.41 0.41 0.41 0.40", "LAK, whole hole": "0.00 0.00 0.00 0.00 0.01 0.03 0.09 0.17 0.28 0.44 0.61 0.71 0.75 0.71 0.63 0.56 0.52 0.65 0.94 1.16 1.19 1.04 0.83 0.69 0.61 0.51 0.44 0.39 0.35 0.32 0.31 0.33 0.34 0.34 0.32 0.31 0.32 0.33 0.34 0.36 0.37"}, "peaks_in_eV_(and_Mb)": {"r²SCAN, whole hole": "534.1 (0.78), 537.8 (1.27)", "r²SCAN, half a hole": "533.9 (0.81), 538.1 (1.36)", "LAK, whole hole": "534.0 (0.75), 537.8 (1.21)"}, "edge_eV": {"r²SCAN, whole hole": 531.94, "r²SCAN, half a hole": 531.76, "LAK, whole hole": 531.89}, "mean_energy_eV": {"r²SCAN, whole hole": 538.68, "r²SCAN, half a hole": 538.9, "LAK, whole hole": 538.65}}, "change_from_the_perfect_film_eV": {"edge": {"r²SCAN, whole hole": -0.19, "r²SCAN, half a hole": -0.2, "LAK, whole hole": -0.23}, "mean energy": {"r²SCAN, whole hole": 0.01, "r²SCAN, half a hole": 0.01, "LAK, whole hole": 0.0}}, "run_times": ["r²SCAN ground state, with core levels and field gradients, in VASP, 2 runs (149 to 150 atoms): 417 to 516 s each on 16 vCPUs (AMD EPYC).", "r²SCAN single point with a core hole, and its absorption at that density, in VASP, 2 runs (149 to 150 atoms): 1,106 to 1,416 s each on 16 vCPUs (AMD EPYC).", "r²SCAN single point with half a core hole, and its absorption at that density, in VASP, 2 runs (149 to 150 atoms): 1,091 to 1,287 s each on 16 vCPUs (AMD EPYC).", "LAK single point with a core hole, and its absorption at that density, in VASP, 2 runs (149 to 150 atoms): 979 to 1,591 s each on 16 vCPUs (AMD EPYC, Intel Xeon).", "LAK ground state, with core levels and field gradients, in VASP, 2 runs (149 to 150 atoms): 394 to 580 s each on 16 vCPUs (AMD EPYC)."]}